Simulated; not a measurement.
{"formula": "FeCo2B", "space_group": "Pnma", "property": "phonon spectrum", "method": {"name": "harmonic phonons by finite displacements in r²SCAN", "program": "The DFT code for the forces and phonopy 4.13 for the interpolation, with our own scripts for the force constants and sums", "known_error": "In our tests on crystals that r²SCAN makes magnetic metals, the highest optical frequency at Γ, without any longitudinal shift, was typically 4% from the measured one and at worst 19% (12 crystals), but it gave a stable ferromagnet (hcp Co) a large imaginary mode in two programs."}, "notes": ["The force constants are from frozen waves at 12 distinct wavevectors, on a superlattice that is at least 10 Å across.", "The k-mesh stands for a supercell 39 Å across, and not the 48 or more that we aim at in a metal, to keep within our limits on one calculation's memory and time.", "The electrons are smeared by 0.15 eV, which weakens any anomaly that comes from the Fermi surface.", "The sums over the modes are given whether or not the crystal survives to each temperature, and leave out anharmonicity, thermal expansion, the electrons' part and the spins' part.", "The k-points can move a metal's low modes far: in our tests a denser mesh raised one by half in one metal, and made a large imaginary one real in another.", "An instability that the Fermi surface causes between the calculated wavevectors could be missed, as could a weak one to a uniform strain.", "The Debye temperature is that of a Debye spectrum with the same mean frequency, and can lie far from the usual one, which rests on the sound waves.", "The dispersion's lines are in the reciprocal axes of the conventional cell, and run from Γ up to the wave that doubles the primitive cell. A point with * is interpolated, which is least sure for the lowest branches, and can make a real mode imaginary.", "Wavevectors q are in the reciprocal axes of the conventional cell.", "The remaining notes are on the crystal's structure and ground state.", "r²SCAN puts the magnetic metals Cr, Fe and Co too low in energy beside many of their compounds, so one that has been made can seem unstable, most of all where that element is among its competing phases.", "r²SCAN can give a metal moments that are too large, or that the real one lacks, and can choose the wrong order."], "values": {"has_imaginary_modes": false, "highest_frequency_cm-1": 633, "optical_frequencies_at_gamma_cm-1": [135, 140, 144, 154, 159, 173, 176, 178, 180, 181, 186, 189, 202, 215, 216, 217, 221, 230, 232, 241, 246, 248, 248, 250, 269, 270, 271, 278, 284, 284, 287, 294, 334, 458, 473, 486, 491, 502, 512, 514, 519, 613, 625, 627, 630], "frequencies_at_zone_boundary_cm-1": {"q = (0, 1/2, 0)": [80, 80, 112, 112, 151, 151, 155, 155, 160, 160, 179, 179, 189, 189, 198, 198, 202, 202, 204, 204, 226, 226, 249, 249, 255, 255, 258, 258, 274, 274, 279, 279, 280, 280, 312, 312, 474, 474, 478, 478, 507, 507, 511, 511, 622, 622, 626, 626], "q = (0, 1/2, 1/2)": [108, 108, 133, 133, 149, 149, 160, 160, 178, 178, 181, 181, 194, 194, 195, 195, 206, 206, 215, 215, 225, 225, 239, 239, 259, 259, 260, 260, 268, 268, 270, 270, 299, 299, 302, 302, 472, 472, 484, 484, 497, 497, 515, 515, 621, 621, 630, 630], "q = (1/2, 1/2, 0)": [110, 110, 110, 110, 139, 139, 139, 139, 182, 182, 182, 182, 188, 188, 188, 188, 221, 221, 221, 221, 229, 229, 229, 229, 245, 245, 245, 245, 282, 282, 282, 282, 301, 301, 301, 301, 479, 479, 479, 479, 511, 511, 511, 511, 625, 625, 625, 625], "q = (1/2, 0, 0)": [112, 112, 127, 127, 131, 131, 164, 164, 166, 166, 172, 172, 173, 173, 189, 189, 195, 195, 219, 219, 228, 228, 241, 241, 242, 242, 256, 256, 266, 266, 292, 292, 298, 298, 318, 318, 468, 468, 486, 486, 509, 509, 519, 519, 625, 625, 628, 628], "q = (0, 0, 1/2)": [114, 114, 114, 114, 154, 154, 155, 155, 172, 172, 172, 172, 198, 198, 200, 200, 216, 216, 219, 219, 224, 224, 235, 235, 242, 242, 263, 263, 272, 272, 282, 282, 284, 284, 316, 316, 472, 472, 485, 485, 497, 497, 518, 518, 618, 618, 628, 628], "q = (1/2, 1/2, 1/2)": [124, 124, 124, 124, 160, 160, 160, 160, 169, 169, 169, 169, 192, 192, 192, 192, 201, 201, 201, 201, 237, 237, 237, 237, 252, 252, 252, 252, 280, 280, 280, 280, 299, 299, 299, 299, 476, 476, 476, 476, 504, 504, 504, 504, 622, 622, 622, 622], "q = (1/2, 0, 1/2)": [133, 133, 142, 142, 142, 142, 144, 144, 160, 160, 166, 166, 195, 195, 197, 197, 202, 202, 218, 218, 237, 237, 238, 238, 246, 246, 257, 257, 259, 259, 288, 288, 303, 303, 305, 305, 472, 472, 481, 481, 505, 505, 516, 516, 623, 623, 625, 625]}, "dispersion_cm-1": {"(ζ, 0, 0)": {"ζ = 0": [0, 0, 0, 135, 140, 144, 155, 159, 173, 176, 178, 180, 181, 186, 189, 202, 215, 216, 217, 221, 230, 232, 241, 245, 248, 248, 250, 269, 270, 271, 278, 284, 284, 287, 294, 334, 458, 473, 486, 491, 502, 512, 514, 519, 613, 625, 627, 630], "ζ = 1/4*": [61, 72, 98, 124, 138, 144, 154, 161, 167, 171, 173, 174, 176, 185, 187, 198, 205, 213, 214, 225, 226, 232, 233, 250, 250, 252, 252, 257, 261, 270, 281, 292, 294, 296, 297, 330, 462, 471, 485, 490, 504, 513, 515, 519, 617, 625, 628, 630], "ζ = 1/2": [112, 112, 127, 127, 131, 131, 164, 164, 166, 166, 172, 172, 173, 173, 189, 189, 195, 195, 219, 219, 228, 228, 241, 241, 242, 242, 256, 256, 266, 266, 292, 292, 298, 298, 318, 318, 468, 468, 486, 486, 509, 509, 519, 519, 625, 625, 628, 628]}, "(0, ζ, 0)": {"ζ = 0": [0, 0, 0, 135, 140, 144, 155, 159, 173, 176, 178, 180, 181, 186, 189, 202, 215, 216, 217, 221, 230, 232, 241, 245, 248, 248, 250, 269, 270, 271, 278, 284, 284, 287, 294, 334, 458, 473, 486, 491, 502, 512, 514, 519, 613, 625, 627, 630], "ζ = 1/4*": [41, 59, 87, 114, 144, 149, 149, 163, 166, 173, 177, 179, 182, 185, 196, 201, 208, 211, 213, 223, 224, 232, 239, 240, 251, 254, 256, 267, 273, 273, 276, 281, 283, 283, 298, 327, 464, 474, 483, 487, 503, 511, 512, 515, 616, 625, 627, 627], "ζ = 1/2": [80, 80, 112, 112, 151, 151, 155, 155, 160, 160, 179, 179, 189, 189, 198, 198, 202, 202, 204, 204, 226, 226, 249, 249, 255, 255, 258, 258, 274, 274, 279, 279, 280, 280, 312, 312, 474, 474, 478, 478, 507, 507, 511, 511, 622, 622, 626, 626]}, "(0, 0, ζ)": {"ζ = 0": [0, 0, 0, 135, 140, 144, 155, 159, 173, 176, 178, 180, 181, 186, 189, 202, 215, 216, 217, 221, 230, 232, 241, 245, 248, 248, 250, 269, 270, 271, 278, 284, 284, 287, 294, 334, 458, 473, 486, 491, 502, 512, 514, 519, 613, 625, 627, 630], "ζ = 1/4": [61, 70, 116, 139, 143, 150, 150, 152, 168, 171, 172, 177, 190, 193, 194, 202, 208, 210, 215, 223, 225, 232, 233, 245, 246, 253, 259, 262, 270, 275, 277, 281, 285, 299, 301, 321, 465, 477, 478, 494, 498, 503, 517, 519, 618, 621, 623, 633], "ζ = 1/2": [114, 114, 114, 114, 154, 154, 155, 155, 172, 172, 172, 172, 198, 198, 200, 200, 216, 216, 219, 219, 224, 224, 235, 235, 242, 242, 263, 263, 272, 272, 282, 282, 284, 284, 316, 316, 472, 472, 485, 485, 497, 497, 518, 518, 618, 618, 628, 628]}}, "density_of_states": {"bin_width_cm-1": 40, "percent_of_modes": [0, 1, 4, 11, 17, 15, 15, 11, 0, 0, 0, 5, 11, 0, 0, 8]}, "mean_frequency_cm-1": 293, "mean_frequency_by_element_cm-1": {"Fe": 210, "Co": 227, "B": 507}, "debye_temperature_of_the_mean_frequency_K": 561, "widest_gap_cm-1": 124, "branch_groups": [{"branches": 36, "range_cm-1": [0, 334], "kinetic_energy_percent": {"Co": 65, "Fe": 32}}, {"branches": 8, "range_cm-1": [458, 519], "kinetic_energy_percent": {"B": 89}}, {"branches": 4, "range_cm-1": [613, 633], "kinetic_energy_percent": {"B": 94}}], "zero_point_energy_meV_per_atom": 54.4, "vibrational_free_energy_meV_per_atom": {"50 K": 54, "100 K": 53, "200 K": 43, "298 K": 25, "600 K": -71, "1000 K": -255}, "vibrational_entropy_J_per_K_mol_atoms": {"50 K": 0.8, "100 K": 4.8, "200 K": 14.2, "298 K": 21.9, "600 K": 37.6, "1000 K": 50.0}, "isochoric_heat_capacity_J_per_K_mol_atoms": {"50 K": 2.6, "100 K": 9.5, "200 K": 17.4, "298 K": 20.7, "600 K": 23.7, "1000 K": 24.5}, "isochoric_specific_heat_at_298_K_J_per_g_K": 0.45, "mean_on_site_force_constant_N_per_m": {"Fe": 165, "Co": 201, "B": 172}, "rms_displacement_along_one_axis_at_298_K_Å": {"Fe": 0.068, "Co": 0.062, "B": 0.075}, "rms_displacement_along_one_axis_at_0_K_Å": {"Fe": 0.04, "Co": 0.038, "B": 0.059}, "rms_displacement_by_axis_at_298_K_Å": {"Fe": {"a": 0.062, "b": 0.069, "c": 0.072}, "Co": {"a": 0.065, "b": 0.06, "c": 0.063}, "B": {"a": 0.067, "b": 0.076, "c": 0.081}}}, "structure": {"cell": {"a": 5.256, "b": 6.523, "c": 4.44}, "sites": [["Fe", "4c", 0.0196, 0.25, 0.1226], ["Co", "8d", 0.1785, 0.0523, 0.656], ["B", "4c", 0.3886, 0.25, 0.9203]], "relaxed_in": "r²SCAN", "starting_structure": "a calculated one from the Materials Project"}, "ground_state": {"method": "r²SCAN", "program": "dft", "energy_above_hull_meV_per_atom": 74, "magnetic_order": "ferromagnetic"}, "notes_on_the_results": {"notes": ["The zone's boundary is listed only where a wave doubles the cell. The softest mode there has 66% of its kinetic energy on Co and 29% on Fe, and moves the atoms mostly along c.", "The forces are those of its calculated ferromagnetic order at 0 K."]}, "run_times": {"this_property": ["r²SCAN single point, 86 runs (spin-polarised): from 25 s (16 atoms, 384 k-points) to 18 min (64 atoms, 96 k-points) on 16 vCPUs (AMD EPYC), summing to 10 h.", "phonopy, phonon spectrum and thermal properties from given force constants (16 atoms): 3 s on 4 vCPUs (Intel Xeon).", "phonopy, phonon density of states from given force constants (16 atoms): 2 s on 4 vCPUs (Intel Xeon).", "phonopy, phonon dispersion from given force constants (16 atoms): 2 s on 4 vCPUs (Intel Xeon).", "Together these used 160 vCPU-hours."]}}